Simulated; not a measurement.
{"material": "R-3c GaF₃(10-14) on Cmc2₁ Sr₂Nb₂O₇(010)", "family": "junctions of semiconductors and insulators", "design": {"substrate": "Sr2Nb2O7", "film": "GaF3", "fit": 1}, "method": "One abrupt interface between two stoichiometric slabs in vacuum, at 0 K, with the film strained to the substrate. Indices are on the axes of each space group's standard setting. Each crystal was relaxed beforehand in r²SCAN+rVV10 in VASP. The learned potential PET-MAD ranked its faces and endings, and with D3 chose the arrangement, and but for magnetic metals and some other magnets set the film's thinning and inner displacements and each slab's far face, which DFT holds as they are. r²SCAN+rVV10 in our DFT code (PAW, 480 eV, dipole correction) relaxed up to 6 Å on each side of the interface, and the same atoms of each slab alone, for up to three pairs of endings. The values are those of the pair with the highest work of separation less the cost of its two cuts, which is the potential's less what the bare slabs gain in DFT. Band edges are those of the unstrained bulk crystals in HSE06, plus any spin–orbit shift from r²SCAN in VASP, lined up by the atoms' potentials in each slab's middle, and followed to the interface along any field there.", "check_against_measurements": {"summary": "The valence offsets were compared with published measurements on 103 pairs, whatever face was measured, and the conduction offsets on 40, many of them derived from measured gaps. They were 0.91 and 0.93 eV off (root mean square). Half of the valence offsets were within 0.38 eV, but 19 missed by over 1 eV, and the worst by 3.9 eV. Sorted afterwards, those with a face that is said to be made neutral by a partly filled plane, or with a warning of a field, did no better than predicting no change, and those with a gap of over 6 eV were about 1.2 eV off. The work and the dipole are unchecked. About a fifth of the library was added after this comparison: most of its magnets, ordered alloys and semimetals, every crystal of over 24 atoms, and those with Pr, Nd or a noble gas.", "properties": {"valence offset": {"bar": "missed, with a mean error in a change of 0.92 eV, against a bar of 0.35 and 1.76 for predicting no change", "least_change_taken_as_resolved": "0.95 eV"}, "conduction offset": {"bar": "missed, with a mean error in a change of 0.70 eV, against a bar of 0.35 and 1.42 for predicting no change", "least_change_taken_as_resolved": "0.95 eV"}}}, "known_limit": "Our DFT code often warns that a k-mesh, which is shifted off Γ, lacks the crystal's symmetry. For 107 bulk crystals with that warning, the HSE06 gaps were within 0.1 eV of VASP's. Its effect on the slabs is untested.", "warnings": ["Nothing tests how far the two crystals would react in time, or whether this interface could be grown. Other faces, endings or oxygen contents can give very different values."], "caution": "Some of these results are doubtful; see the notes after them.", "substrate": {"formula": "Sr2Nb2O7", "space_group": "Cmc2_1", "lattice_lengths_A": [3.961, 26.652, 5.713], "face": "(010)", "cells_in_the_ending": 1, "outer_planes_before_relaxing": "SrO, O at 0.4 Å, Nb at 1.4 Å, O at 1.7 Å", "on_the_relaxed_bare_face": "each element's outermost atom lies at a depth of 0.0 Å for O, 0.7 Å for Sr and 1.3 Å for Nb", "hse06_gap_eV": 4.05, "r2scan_rvv10_gap_without_spin_orbit_coupling_eV": 3.18, "spin_orbit_coupling_included": true, "bare_ionisation_energy_eV": 7.7, "bare_electron_affinity_eV": 3.64}, "film": {"formula": "GaF3", "space_group": "R-3c", "lattice_lengths_A": [4.829, 4.829, 13.186], "face": "(10-14)", "cells_in_the_ending": 1, "outer_planes_before_relaxing": "F₂, Ga₂F₂ at 0.9 Å, F₂ at 1.9 Å, F₂ at 2.6 Å", "on_the_relaxed_bare_face": "each element's outermost atom lies at a depth of 0.0 Å for F and 1.5 Å for Ga", "note": "The lattice lengths are the unstrained crystal's, and the bare levels the strained film's.", "hse06_gap_eV": 7.76, "r2scan_rvv10_gap_without_spin_orbit_coupling_eV": 6.19, "spin_orbit_coupling_included": true, "bare_ionisation_energy_eV": 13.68, "bare_electron_affinity_eV": 5.92}, "fit": "2 cells of GaF₃(10-14) on 3 of Sr₂Nb₂O₇(010), with [20-2-1] along [10-1], in 67.9 Å² and 244 atoms; the film is strained by +1.4% and −2.3% in the plane and +0.0% along its normal", "values": {"valence_offset_eV": -2.46, "conduction_offset_eV": 1.25, "work_of_separation_J_per_m2": 1.02, "shortest_distance_across_A": 1.99, "interface_dipole_eV": 3.52, "alignment": "straddling (type I), with the lower conduction edge in Sr₂Nb₂O₇ and the higher valence edge in Sr₂Nb₂O₇"}, "standard_errors": {}, "definitions": {"valence_offset_eV": "The film's valence edge less the substrate's.", "conduction_offset_eV": "The film's conduction edge less the substrate's.", "work_of_separation_J_per_m2": "The energy to part the interface into two relaxed slabs, with the film still strained.", "shortest_distance_across_A": "The shortest distance between an atom of the substrate and one of the film.", "interface_dipole_eV": "How far joining raises the film's levels against the substrate's, from where a common vacuum level puts them."}, "search": ["the learned potential PET-MAD, with D3's dispersion, relaxed 32 placings, and has a work of separation of 1.02 J/m² for this one", "Sr₂Nb₂O₇ ends, before relaxing and in one cell of its face, in SrO, O at 0.4 Å, Nb at 1.4 Å, O at 1.7 Å", "GaF₃ ends, before relaxing and in one cell of its face, in F₂, Ga₂F₂ at 0.9 Å, F₂ at 1.9 Å, F₂ at 2.6 Å"], "other_endings": [], "bonding": "shortest distance across 1.99 Å (Ga–O, the film's atom first); contacts within 1.17 times their covalent radii and 0.7 Å of both atoms' shortest: Ga–O 4.4 per nm² at 1.99–2.06 Å, F–Sr 8.8 per nm² at 2.30–2.66 Å", "structure": {"cell_A": [[3.961, 5.713, 0.0], [-7.922, 5.713, 0.0], [0.0, 0.0, 57.6]], "symbols": "O Sr O Nb O O O Nb Sr O O O O Sr Nb O O O Nb O Sr O O Sr O Nb O O O Nb Sr O O O O Sr Nb O O O Nb O Sr O O Sr O Nb O O O Nb Sr O O O O Sr Nb O O O Nb O Sr O O Sr O Nb O O O Nb Sr O O O O Sr Nb O O O Nb O Sr O O Sr O Nb O O O Nb Sr O O O O Sr Nb O O O Nb O Sr O O Sr O Nb O O O Nb Sr O O O O Sr Nb O O O Nb O Sr O F F Ga Ga F F F F F F Ga Ga F F F F F F Ga Ga F F F F F F Ga Ga F F F F F F Ga Ga F F F F F F Ga Ga F F F F F F Ga Ga F F F F F F Ga Ga F F F F F F Ga Ga F F F F F F Ga Ga F F F F F F Ga Ga F F F F F F Ga Ga F F F F F F Ga Ga F F F F F F Ga Ga F F F F", "substrate_atoms": 132, "positions_from_the_learned_potential_A": [[-3.96, 6.76, 6.94], [-1.98, 8.12, 7.63], [-3.96, 9.6, 7.32], [-3.96, 11.17, 8.21], [-1.98, 5.67, 8.6], [-3.96, 7.46, 9.62], [-3.96, 10.32, 10.17], [-3.95, 8.59, 11.08], [-1.98, 5.73, 11.23], [-1.98, 8.71, 11.31], [-3.96, 7.14, 12.42], [-3.96, 9.99, 12.83], [-1.98, 5.86, 13.93], [-1.98, 8.59, 14.0], [-3.96, 5.72, 14.18], [-3.96, 7.45, 15.1], [-3.96, 10.27, 15.6], [-1.98, 8.6, 16.65], [-3.96, 8.4, 16.96], [-3.96, 6.89, 17.97], [-5.94, 5.35, 18.12], [-3.96, 3.9, 18.37], [-1.98, 6.76, 20.21], [-3.96, 8.21, 20.46], [-1.98, 9.75, 20.61], [-5.94, 5.55, 21.62], [-3.96, 5.74, 21.93], [-1.98, 7.41, 22.98], [-5.94, 4.6, 23.48], [-1.98, 8.58, 24.4], [-0.0, 5.73, 24.58], [-3.96, 8.71, 24.65], [-1.98, 7.14, 25.75], [-1.98, 9.99, 26.16], [0.02, 5.8, 27.3], [-3.95, 8.6, 27.43], [-1.96, 5.7, 27.54], [-2.0, 7.39, 28.48], [-6.13, 4.54, 28.84], [0.01, 8.45, 29.82], [-1.9, 8.31, 30.42], [-1.8, 6.98, 31.71], [-3.91, 10.92, 30.92], [-1.72, 9.8, 31.32], [0.0, 1.04, 6.94], [-5.94, 8.12, 7.63], [0.0, 3.89, 7.32], [0.0, 5.46, 8.21], [-5.94, 5.67, 8.6], [0.0, 1.75, 9.62], [0.0, 4.61, 10.17], [0.01, 2.88, 11.08], [-5.94, 5.73, 11.23], [1.98, 2.99, 11.31], [0.0, 1.42, 12.42], [0.0, 4.28, 12.83], [-5.94, 5.86, 13.93], [1.98, 2.87, 14.0], [0.0, 0.01, 14.18], [0.0, 1.74, 15.1], [0.0, 4.56, 15.6], [1.98, 2.88, 16.65], [0.0, 2.69, 16.96], [0.0, 1.18, 17.97], [1.98, 5.35, 18.12], [-3.96, 9.61, 18.37], [-5.94, 6.76, 20.21], [0.0, 2.5, 20.46], [1.98, 4.04, 20.61], [1.98, 5.55, 21.62], [0.0, 0.03, 21.93], [-5.94, 7.41, 22.98], [1.98, 4.6, 23.48], [1.98, 2.86, 24.4], [-3.96, 5.73, 24.58], [0.0, 3.0, 24.65], [-5.94, 7.14, 25.75], [1.98, 4.28, 26.16], [-3.98, 5.84, 27.32], [0.01, 2.89, 27.36], [-5.96, 5.74, 27.47], [-5.97, 7.45, 28.48], [2.22, 4.52, 28.92], [-3.93, 8.33, 30.11], [-5.99, 8.36, 30.37], [-6.07, 6.81, 31.23], [-0.07, 4.95, 31.82], [2.09, 3.89, 31.8], [0.0, 6.76, 6.94], [-1.98, 2.41, 7.63], [-3.96, 3.89, 7.32], [-3.96, 5.46, 8.21], [1.98, 5.67, 8.6], [0.0, 7.46, 9.62], [-3.96, 4.61, 10.17], [-3.95, 2.88, 11.08], [1.99, 5.73, 11.23], [-1.98, 2.99, 11.31], [0.0, 7.14, 12.42], [-3.96, 4.28, 12.83], [1.98, 5.86, 13.93], [-1.98, 2.87, 14.0], [0.0, 5.72, 14.18], [0.0, 7.45, 15.1], [-3.96, 4.56, 15.6], [-1.98, 2.88, 16.65], [0.0, 8.4, 16.96], [0.0, 6.89, 17.97], [-1.98, 5.35, 18.12], [-0.0, 3.9, 18.37], [1.98, 6.76, 20.21], [0.0, 8.21, 20.46], [-1.98, 4.04, 20.61], [-1.98, 5.55, 21.62], [0.0, 5.74, 21.93], [-1.98, 1.7, 22.98], [-1.98, 4.6, 23.48], [-1.98, 2.86, 24.4], [-0.0, 0.02, 24.58], [-3.96, 3.0, 24.65], [1.98, 7.14, 25.75], [-1.98, 4.28, 26.16], [-0.0, 0.21, 27.17], [-0.0, 8.55, 27.32], [2.02, 5.72, 27.53], [-1.93, 1.75, 28.38], [-2.05, 4.59, 28.99], [-0.03, 2.98, 30.06], [-2.06, 2.56, 30.36], [1.96, 6.64, 30.98], [-3.93, 5.55, 30.65], [-2.39, 3.75, 31.82], [0.36, 7.74, 50.62], [0.9, 3.02, 50.66], [-2.17, 5.76, 49.18], [-0.11, 8.56, 49.17], [-2.52, 3.9, 49.06], [2.23, 4.73, 49.09], [-1.07, 1.38, 48.34], [-0.55, 5.32, 48.34], [0.84, 3.16, 47.58], [0.42, 7.73, 47.57], [-1.95, 1.67, 46.65], [-0.01, 4.55, 46.65], [1.56, 5.56, 46.62], [-1.55, 3.49, 46.62], [-0.92, 5.9, 45.71], [-0.38, 1.24, 45.71], [1.07, 7.66, 45.02], [0.56, 3.73, 45.03], [-1.83, 6.17, 44.07], [-3.81, 3.32, 44.07], [-2.26, 4.35, 44.06], [2.57, 5.14, 44.07], [-0.75, 1.82, 43.11], [-0.25, 5.75, 43.11], [1.22, 3.59, 42.43], [-3.25, 2.52, 42.44], [-1.68, 2.1, 41.48], [0.3, 4.96, 41.48], [1.85, 5.99, 41.47], [-1.24, 3.92, 41.48], [-0.6, 6.32, 40.52], [-0.1, 1.68, 40.52], [-2.6, 2.38, 39.84], [0.86, 4.16, 39.85], [-1.53, 6.6, 38.89], [-3.51, 3.74, 38.89], [-1.96, 4.78, 38.88], [2.87, 5.56, 38.89], [-0.51, 2.25, 37.96], [0.06, 6.17, 37.92], [1.53, 4.06, 37.21], [-3.0, 2.95, 37.23], [-1.42, 2.57, 36.35], [0.61, 5.42, 36.26], [2.17, 6.44, 36.17], [-0.92, 4.36, 36.28], [-0.34, 6.81, 35.42], [0.24, 2.13, 35.51], [-2.2, 2.87, 34.63], [1.22, 4.59, 34.5], [-1.24, 7.18, 33.73], [-3.12, 4.2, 33.65], [-1.5, 5.26, 33.81], [3.35, 5.86, 33.4], [-0.03, 2.53, 32.82], [0.42, 6.86, 33.04], [-3.6, 10.59, 50.62], [-3.06, 5.88, 50.66], [1.79, 2.9, 49.18], [3.85, 5.7, 49.17], [-6.48, 6.76, 49.06], [-1.73, 7.59, 49.09], [-5.03, 4.23, 48.34], [-4.51, 8.18, 48.34], [-3.12, 6.01, 47.58], [-3.54, 10.59, 47.57], [-5.91, 4.52, 46.65], [-3.97, 7.41, 46.65], [-2.4, 8.41, 46.62], [-5.51, 6.35, 46.62], [-4.88, 8.76, 45.71], [-4.34, 4.1, 45.71], [-2.89, 10.52, 45.02], [-3.4, 6.59, 45.03], [2.13, 3.32, 44.07], [0.16, 0.46, 44.07], [-6.22, 7.21, 44.06], [-1.39, 7.99, 44.07], [-4.71, 4.68, 43.11], [-4.21, 8.61, 43.11], [-2.75, 6.45, 42.43], [-7.21, 5.38, 42.44], [-5.64, 4.96, 41.48], [-3.66, 7.81, 41.48], [-2.11, 8.85, 41.47], [-5.2, 6.78, 41.48], [-4.56, 9.18, 40.52], [-4.07, 4.54, 40.52], [-6.56, 5.23, 39.84], [-3.1, 7.02, 39.85], [2.43, 3.74, 38.89], [0.45, 0.89, 38.89], [-5.92, 7.63, 38.88], [-1.09, 8.42, 38.89], [-4.42, 5.11, 37.96], [-3.91, 9.03, 37.94], [-2.46, 6.87, 37.24], [-6.9, 5.79, 37.25], [-5.29, 5.34, 36.31], [-3.37, 8.24, 36.33], [-1.8, 9.25, 36.31], [-4.9, 7.17, 36.3], [-4.32, 9.59, 35.39], [-3.71, 4.92, 35.39], [-6.3, 5.59, 34.67], [-2.81, 7.49, 34.66], [-5.11, 9.65, 33.68], [0.71, 1.33, 33.96], [-5.54, 7.83, 33.82], [-0.8, 8.99, 33.7], [-3.95, 5.66, 32.94], [-3.54, 9.34, 32.86]], "relaxed_positions_A": [[-3.96, 6.76, 6.94], [-1.98, 8.12, 7.63], [-3.96, 9.6, 7.32], [-3.96, 11.17, 8.21], [-1.98, 5.67, 8.6], [-3.96, 7.46, 9.62], [-3.96, 10.32, 10.17], [-3.95, 8.59, 11.08], [-1.98, 5.73, 11.23], [-1.98, 8.71, 11.31], [-3.96, 7.14, 12.42], [-3.96, 9.99, 12.83], [-1.98, 5.86, 13.93], [-1.98, 8.59, 14.0], [-3.96, 5.72, 14.18], [-3.96, 7.45, 15.1], [-3.96, 10.27, 15.6], [-1.98, 8.6, 16.65], [-3.96, 8.4, 16.96], [-3.96, 6.89, 17.97], [-5.94, 5.35, 18.12], [-3.96, 3.9, 18.37], [-1.98, 6.76, 20.21], [-3.96, 8.21, 20.46], [-1.98, 9.75, 20.61], [-5.94, 5.55, 21.62], [-3.96, 5.74, 21.93], [-1.98, 7.41, 22.98], [-5.94, 4.6, 23.48], [-1.98, 8.58, 24.4], [0.0, 5.73, 24.58], [-3.96, 8.71, 24.65], [-1.98, 7.14, 25.75], [-1.98, 9.99, 26.16], [0.02, 5.81, 27.31], [-3.95, 8.6, 27.42], [-1.97, 5.71, 27.53], [-2.01, 7.39, 28.49], [-6.13, 4.54, 28.83], [0.01, 8.47, 29.8], [-1.89, 8.35, 30.4], [-1.8, 7.01, 31.71], [-3.91, 10.95, 30.88], [-1.71, 9.84, 31.31], [0.0, 1.04, 6.94], [-5.94, 8.12, 7.63], [0.0, 3.89, 7.32], [0.0, 5.46, 8.21], [-5.94, 5.67, 8.6], [0.0, 1.75, 9.62], [0.0, 4.61, 10.17], [0.01, 2.88, 11.08], [-5.94, 5.73, 11.23], [1.98, 2.99, 11.31], [0.0, 1.42, 12.42], [0.0, 4.28, 12.83], [-5.94, 5.86, 13.93], [1.98, 2.87, 14.0], [0.0, 0.01, 14.18], [0.0, 1.74, 15.1], [0.0, 4.56, 15.6], [1.98, 2.88, 16.65], [0.0, 2.69, 16.96], [0.0, 1.18, 17.97], [1.98, 5.35, 18.12], [-3.96, 9.61, 18.37], [-5.94, 6.76, 20.21], [0.0, 2.5, 20.46], [1.98, 4.04, 20.61], [1.98, 5.55, 21.62], [0.0, 0.03, 21.93], [-5.94, 7.41, 22.98], [1.98, 4.6, 23.48], [1.98, 2.86, 24.4], [-3.96, 5.73, 24.58], [0.0, 3.0, 24.65], [-5.94, 7.14, 25.75], [1.98, 4.28, 26.16], [-3.98, 5.85, 27.32], [0.01, 2.89, 27.34], [-5.96, 5.74, 27.46], [-5.97, 7.44, 28.5], [2.21, 4.53, 28.91], [-3.93, 8.36, 30.11], [-5.99, 8.38, 30.36], [-6.09, 6.85, 31.26], [-0.07, 4.99, 31.76], [2.09, 3.93, 31.79], [0.0, 6.76, 6.94], [-1.98, 2.41, 7.63], [-3.96, 3.89, 7.32], [-3.96, 5.46, 8.21], [1.98, 5.67, 8.6], [0.0, 7.46, 9.62], [-3.96, 4.61, 10.17], [-3.95, 2.88, 11.08], [1.99, 5.73, 11.23], [-1.98, 2.99, 11.31], [0.0, 7.14, 12.42], [-3.96, 4.28, 12.83], [1.98, 5.86, 13.93], [-1.98, 2.87, 14.0], [0.0, 5.72, 14.18], [0.0, 7.45, 15.1], [-3.96, 4.56, 15.6], [-1.98, 2.88, 16.65], [0.0, 8.4, 16.96], [0.0, 6.89, 17.97], [-1.98, 5.35, 18.12], [0.0, 3.9, 18.37], [1.98, 6.76, 20.21], [0.0, 8.21, 20.46], [-1.98, 4.04, 20.61], [-1.98, 5.55, 21.62], [0.0, 5.74, 21.93], [-1.98, 1.7, 22.98], [-1.98, 4.6, 23.48], [-1.98, 2.86, 24.4], [0.0, 0.02, 24.58], [-3.96, 3.0, 24.65], [1.98, 7.14, 25.75], [-1.98, 4.28, 26.16], [-0.0, 0.21, 27.17], [-0.0, 8.54, 27.31], [2.01, 5.73, 27.51], [-1.93, 1.76, 28.38], [-2.05, 4.58, 28.98], [-0.03, 2.99, 30.05], [-2.05, 2.58, 30.34], [1.97, 6.67, 30.97], [-3.92, 5.59, 30.64], [-2.39, 3.77, 31.8], [0.36, 7.76, 50.57], [0.9, 3.05, 50.61], [-2.17, 5.78, 49.13], [-0.11, 8.58, 49.12], [-2.52, 3.92, 49.01], [2.23, 4.76, 49.03], [-1.07, 1.4, 48.28], [-0.55, 5.35, 48.28], [0.84, 3.18, 47.53], [0.42, 7.75, 47.51], [-1.95, 1.69, 46.6], [-0.01, 4.58, 46.6], [1.56, 5.58, 46.57], [-1.55, 3.52, 46.57], [-0.92, 5.92, 45.66], [-0.38, 1.27, 45.66], [1.07, 7.68, 44.97], [0.56, 3.76, 44.97], [-1.83, 6.2, 44.01], [-3.81, 3.34, 44.02], [-2.26, 4.37, 44.01], [2.57, 5.16, 44.02], [-0.75, 1.85, 43.06], [-0.25, 5.78, 43.06], [1.22, 3.61, 42.38], [-3.25, 2.54, 42.38], [-1.68, 2.12, 41.42], [0.3, 4.98, 41.43], [1.85, 6.02, 41.42], [-1.24, 3.94, 41.43], [-0.6, 6.35, 40.47], [-0.1, 1.7, 40.47], [-2.6, 2.4, 39.79], [0.86, 4.18, 39.79], [-1.53, 6.62, 38.83], [-3.51, 3.77, 38.84], [-1.96, 4.8, 38.83], [2.87, 5.59, 38.84], [-0.5, 2.27, 37.92], [0.06, 6.2, 37.88], [1.52, 4.08, 37.18], [-3.0, 2.96, 37.2], [-1.42, 2.58, 36.3], [0.6, 5.44, 36.21], [2.17, 6.45, 36.16], [-0.92, 4.38, 36.27], [-0.36, 6.84, 35.42], [0.24, 2.13, 35.49], [-2.21, 2.87, 34.6], [1.23, 4.62, 34.49], [-1.24, 7.19, 33.68], [-3.11, 4.21, 33.61], [-1.5, 5.27, 33.77], [3.34, 5.89, 33.37], [-0.04, 2.59, 32.82], [0.44, 6.87, 33.03], [-3.6, 10.62, 50.57], [-3.06, 5.9, 50.61], [1.79, 2.92, 49.13], [3.85, 5.72, 49.12], [-6.48, 6.78, 49.01], [-1.73, 7.61, 49.03], [-5.03, 4.26, 48.28], [-4.51, 8.2, 48.28], [-3.12, 6.04, 47.53], [-3.54, 10.61, 47.51], [-5.91, 4.55, 46.6], [-3.97, 7.43, 46.6], [-2.4, 8.44, 46.57], [-5.51, 6.37, 46.57], [-4.89, 8.78, 45.66], [-4.34, 4.12, 45.66], [-2.89, 10.54, 44.97], [-3.4, 6.61, 44.97], [2.13, 3.34, 44.01], [0.16, 0.48, 44.02], [-6.22, 7.23, 44.01], [-1.39, 8.02, 44.02], [-4.71, 4.7, 43.06], [-4.21, 8.63, 43.06], [-2.75, 6.47, 42.38], [-7.21, 5.4, 42.38], [-5.64, 4.98, 41.42], [-3.66, 7.84, 41.43], [-2.11, 8.87, 41.42], [-5.2, 6.8, 41.43], [-4.57, 9.2, 40.47], [-4.07, 4.56, 40.47], [-6.56, 5.26, 39.79], [-3.1, 7.04, 39.79], [2.43, 3.77, 38.83], [0.45, 0.91, 38.84], [-5.92, 7.66, 38.83], [-1.09, 8.44, 38.84], [-4.43, 5.13, 37.92], [-3.91, 9.04, 37.91], [-2.46, 6.89, 37.21], [-6.9, 5.82, 37.21], [-5.29, 5.37, 36.25], [-3.37, 8.26, 36.28], [-1.8, 9.28, 36.27], [-4.9, 7.2, 36.28], [-4.33, 9.62, 35.36], [-3.71, 4.94, 35.35], [-6.3, 5.63, 34.64], [-2.8, 7.49, 34.63], [-5.11, 9.69, 33.63], [0.72, 1.37, 33.9], [-5.54, 7.87, 33.83], [-0.79, 9.0, 33.69], [-3.96, 5.68, 32.93], [-3.53, 9.37, 32.84]], "largest_force_eV_per_A": 0.125}, "notes_on_the_results": {"warnings": ["The calculated cell of GaF₃ differs in shape from its measured one by over 5%, so the fit and the strains may not be the real crystal's."]}, "run_times": ["structure search with the learned potential PET-MAD and D3 (244 atoms): 1,808 s on 16 vCPUs (AMD EPYC).", "r²SCAN+rVV10 potentials and edges of a bulk crystal in our DFT code, 2 runs (8 to 22 atoms): 7 to 8 s each on 16 vCPUs (AMD EPYC).", "HSE06 band edges of a bulk crystal in our DFT code (22 atoms): 18 s on 60 vCPUs (AMD EPYC).", "HSE06 band edges of a bulk crystal in our DFT code (8 atoms): 15 s on 16 vCPUs (Intel Xeon).", "r²SCAN+rVV10 relaxation of a slab in our DFT code, 3 runs (112 to 244 atoms): 55 to 752 s each on 16 vCPUs (AMD EPYC).", "r²SCAN+rVV10 single point of a slab in our DFT code, 3 runs (112 to 244 atoms): 42 to 310 s each on 16 vCPUs (AMD EPYC, Intel Xeon)."]}